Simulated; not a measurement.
{"formula": "CsLaTiS4", "space_group": "P2_1/m", "property": "relaxed structure and formation energy", "method": {"name": "r²SCAN+rVV10", "program": "dft"}, "notes": ["A learned potential took the relaxation's first steps, and DFT finished it. No distortion of lower symmetry was looked for, except any that an order of spins or orbitals brings, so the crystal may be unstable against one.", "The hull is built from a list of measured and predicted phases of these elements, in the same method. Most of those were relaxed by a learned potential and then loosely by DFT, which in a few left the potential's cell as it was.", "In our tests the cohesive energies of 22 transition metals missed by 0.4 eV per atom on average, and a compound carries its elements' errors in proportion.", "A label such as S1 counts that element's sites, in the structure's order.", "The gap in r²SCAN+rVV10 is typically 20 to 30% too narrow, by our tests."], "structure": {"cell": {"a": 6.813, "b": 6.76, "c": 9.457, "beta": 108.88}, "sites": [["Cs", "2e", 0.2232, 0.25, 0.4372], ["La", "2e", 0.2716, 0.25, 0.9521], ["Ti", "2e", 0.7121, 0.25, 0.8255], ["S", "2e", 0.915, 0.25, 0.0637], ["S", "2e", 0.9146, 0.25, 0.6803], ["S", "4f", 0.5107, 0.0058, 0.2064]], "relaxed_in": "r²SCAN+rVV10", "before_relaxation": {"source": "a calculated one from the Alexandria database", "space_group": "P2_1/m", "cell": {"a": 6.924, "b": 6.853, "c": 9.602, "beta": 107.87}, "sites": [["Cs", "2e", 0.223, 0.25, 0.4362], ["La", "2e", 0.2747, 0.25, 0.9517], ["Ti", "2e", 0.7226, 0.25, 0.8328], ["S", "2e", 0.9232, 0.25, 0.0645], ["S", "2e", 0.925, 0.25, 0.6884], ["S", "4f", 0.4991, 0.0032, 0.1984]]}}, "values": {"formation_energy_eV_per_atom": -1.941, "energy_above_hull_meV_per_atom": 9, "cohesive_energy_eV_per_atom": 5.12, "band_gap_eV": 2.55, "gap_is_direct": false, "least_direct_gap_eV": 2.58, "density_g_per_cm3": 3.61, "volume_Å3_per_atom": 29.44, "magnetic_order": "none", "dimensions_of_bonding": 3, "is_polar": false, "nearest_neighbours_Å": {"Ti–S": 2.23, "La–S": 2.91, "Cs–S": 3.48}, "neighbours": {"Cs": "8 S at 3.48 to 3.75 Å", "La": "8 S (6 at 2.91 to 2.98 and 2 at 3.60 Å) and 2 Ti at 3.57 and 3.61 Å [1 more S at 4.16 Å]", "Ti": "4 S (1 at 2.23, 1 at 2.24 and 2 at 2.26 Å) and 2 La at 3.57 and 3.61 Å [TiS₄ tetrahedron, angles 100 to 116°]", "S1": "1 Ti at 2.23 Å, 3 La (1 at 2.95 and 2 at 3.60 Å) and 1 Cs at 3.48 Å", "S2": "1 Ti at 2.24 Å, 1 La at 2.91 Å and 3 Cs (1 at 3.58 and 2 at 3.59 Å)", "S3": "1 Ti at 2.26 Å, 2 La at 2.94 and 2.98 Å and 2 Cs at 3.70 and 3.75 Å"}, "lowest_mixture_of_other_formulas": [{"formula": "Cs2TiS3", "space_group": "Cmcm", "share_of_atoms": 0.343, "formation_energy_eV_per_atom": -1.66, "structure_is_from": "the Materials Project"}, {"formula": "La2S3", "space_group": "Pnma", "share_of_atoms": 0.286, "formation_energy_eV_per_atom": -2.538, "structure_is_from": "the Materials Project"}, {"formula": "CsTi3S6", "space_group": "P-31m", "share_of_atoms": 0.286, "formation_energy_eV_per_atom": -1.639, "structure_is_from": "our own calculations"}, {"formula": "LaS2", "space_group": "Pnma", "share_of_atoms": 0.086, "formation_energy_eV_per_atom": -2.184, "structure_is_from": "the Materials Project"}], "energy_above_that_mixture_meV_per_atom": 9}, "notes_on_the_results": {"notes": ["Through its 8 S, La shares edges with 4 La and 4 Ti, and corners with 2 La. Through its 4 S, Ti shares edges with 4 La. That count leaves out Cs.", "The formation energy is relative to bcc Cs, double hcp La, ω-Ti (lower in r²SCAN+rVV10 than its usual form) and orthorhombic S₈.", "Another structure of this formula, one built by analogy with a form of CsSmGeS₄, in space group P2_12_12_1, lies 5 meV per atom below the crystal, which counts as a tie, and has nearly the same volume.", "No moments survive from a start with parallel spins.", "The band gap is indirect, from a point near k = (0.32, 0, 0.27) to a point near k = (0.26, 0, −0.01). At their nearest, the two edges' k-points lie 0.22 Å⁻¹ apart. The least direct gap lies at a point near k = (0.29, 0, 0.07). Here k is in the reciprocal axes of the conventional cell."], "on_the_method": {"known_error": "On compounds with a large volume per atom in our tests, it missed measured formation enthalpies by 0.06 eV per atom and volumes by 1.7% on average. Its competing phases and elements may have used any of our builds. Put on one zero, their energies agreed within 0.13 meV per atom in nine of ten, but about one magnetic run in fifty ended in another state."}}, "run_times": {"relaxation_and_ground_state": ["The learned potential PET-MAD, first guess at the structure, which DFT may not use (14 atoms): 15 s on 4 vCPUs (Intel Xeon).", "r²SCAN+rVV10 single point (14 atoms, 24 k-points, spin-polarised): 21 s on 4 vCPUs (Intel Xeon).", "r²SCAN+rVV10 single point (14 atoms, 96 k-points): 13 s on 16 vCPUs (Intel Xeon).", "r²SCAN+rVV10 relaxation (14 atoms, 24 k-points, 7 steps): 15 s on 16 vCPUs (Intel Xeon).", "r²SCAN+rVV10 single point with band energies, 3 runs (14 atoms, 24 k-points): from 9 s (bands at 20 k-points) to 15 s (bands at 53 k-points) on 16 vCPUs (Intel Xeon), summing to 38 s.", "Together these used 20 vCPU-minutes."]}}